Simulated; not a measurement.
{"formula": "Zr2IrGa3", "space_group": "Cm", "property": "Bader charges", "method": {"name": "r²SCAN, with Bader's analysis of the density", "program": "our DFT code", "known_error": "In our tests on over 100 crystals, our DFT code's and VASP's mean charges of an element differed by 0.01 e in the median, and by about 0.3 e at most, in perchlorates, where our DFT code's match a calculation with all the electrons."}, "notes": ["Sites are numbered by element in the order of the structure's list, and are given only where an element's atoms differ by 0.05 e or more.", "A Bader charge is not an oxidation state: in a salt it's usually smaller, and in an alloy it also counts how the atoms share the space.", "Our own script averages the atoms' charges, and gives any maximum of the density on a bond between two like atoms of a non-metal or metalloid to those atoms.", "Electrons between the atoms, as in an electride, count as an atom's unless the density has a maximum there.", "The values leave out spin–orbit coupling."], "values": {"mean_charges_e": {"Zr": 1.55, "Ir": -1.87, "Ga": -0.41}, "charges_of_unlike_sites_e": {"Ga1": -0.5, "Ga2": -0.55, "Ga3": -0.19}, "mean_basin_volumes_Å3": {"Zr": 14.7, "Ir": 24.0, "Ga": 17.0}}, "structure": {"cell": {"a": 9.872, "b": 4.28, "c": 6.527, "beta": 130.9}, "sites": [["Zr", "2a", 0, 0, 0], ["Zr", "2a", 0.0822, 0, 0.5868], ["Ir", "2a", 0.3694, 0, 0.5875], ["Ga", "2a", 0.3725, 0, 0.1912], ["Ga", "2a", 0.697, 0, 0.9704], ["Ga", "2a", 0.7034, 0, 0.4117]], "relaxed_in": "r²SCAN", "starting_structure": "a calculated one from the Alexandria database"}, "ground_state": {"method": "r²SCAN", "program": "our DFT code", "energy_above_hull_meV_per_atom": 59, "magnetic_order": "none"}, "run_times": {"this_property": ["Our DFT code, r²SCAN single point with Bader charges (6 atoms, 900 k-points): 65 s on 4 vCPUs (Intel Xeon)."]}}